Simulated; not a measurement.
{"material": "amorphous SiO₂/largely crystalline HfO₂ with an oxide layer of 75% Al and 25% P", "family": "dipole layers between amorphous silica and largely crystalline hafnia", "design": {"dopant": "Al", "codopant": "P", "share": 25}, "added_cations_1e14_per_cm2": {"Al": 5.44, "P": 1.81}, "method": "Learned potentials made this structure. NEP89 quenched the two films, and PET-MAD relaxed them, and then, with every mass set to 25 u, melted the middle of the stack at 5000 K, held it at 3200 K for 4.5 ps, cooled it to 1400 K in 9 ps and then to 100 K, and relaxed it. r²SCAN at 500 eV (PAW, Γ point, dipole correction) then relaxed it for up to 12 steps, towards 0.12 eV/Å. Atoms tagged 0 stayed where the potentials put them, and those tagged 2 moved as one body. The undoped stacks' and crystalline oxides' values were calculated beforehand in the DFT code, with the same PAW files. A threshold shift is the vacuum step of a blank, which is the same stack with a layer of HfO₂, less this stack's. In trials with P alone, no chain of bonds joined the silica to the hafnia in 3 of 16 cells. The shift of such a cell is that of two separate faces with the oxide between them, and not of a bonded gate stack.", "check_against_measurements": "This method missed its check: for six elements, differences between mean shifts were 0.32 V off, where 0.25 was allowed and predicting no change gives 0.44. That supports a large change's direction, and not its size. The other quantities are unchecked. Measured with Al alone, in other stacks: +40 mV for each 10¹⁴/cm² (Suarez-Segovia et al., IEEE Electron Device Letters), and +0.12 V for 0.56 nm of its oxide (Zheng et al., IEEE Transactions on Electron Devices, 2022). No measured shift was compared for P.", "limits": "There is no silicon channel, gate metal or fixed charge, and the layer was put at the interface by hand. The potentials have no explicit long-range electrostatics. PET-MAD's energies favour large dipoles more than r²SCAN's do, so it probably exaggerates differences between layers. The slab's free faces can set its gap. The melt's height is fixed by an assumed volume for each oxide, which the added thickness mostly repeats.", "note": "This is one small glass. Its step scatters from glass to glass by 0.6 to 1.2 V, depending on the layer, so only the mean of many is a prediction. A state's shares are as the DFT code divides it among the atoms, and another division would give other shares.", "zero_of_the_shifts": "The blank only adds HfO₂ to HfO₂, which should shift nothing, yet its vacuum step lies 0.26 ± 0.05 V from that of the stack with no layer, for an unknown cause. So the zero of these shifts is unsure by about that much, and those from the blank were mostly more negative than the measured ones.", "threshold_shift_of_all_cells_V": {"mean": 0.041, "standard_error": 0.094, "cells": 127, "mean_from_the_stack_with_no_layer": 0.302}, "r2SCAN": {"vacuum_step_hafnia_less_silica_eV": 0.336, "slab_gap_eV": 1.025, "highest_filled_state_shares": {"O": 0.95, "Si": 0.0, "Hf": 0.05, "Al": 0.0, "P": 0.0}, "lowest_empty_state_shares": {"O": 0.47, "Si": 0.05, "Hf": 0.0, "Al": 0.0, "P": 0.48}, "threshold_shift_V": -1.954, "largest_force_left_eV_per_angstrom": 0.442, "dopants": {"Al": {"effective_coordination_number": 4.5, "oxygen_bond_angstrom": 1.806, "share_of_its_oxygens_on_Si": 0.32, "share_of_its_oxygens_on_Hf": 0.56}, "P": {"effective_coordination_number": 3.49, "oxygen_bond_angstrom": 1.512, "share_of_its_oxygens_on_Si": 0.29, "share_of_its_oxygens_on_Hf": 0.0}}, "Si_O_Si_bridges": 40, "oxygens_on_one_Si": 15, "O_O_bonds": 0}, "structure_from_the_learned_potentials": {"cell_angstrom": [10.5, 10.5, 29.0], "elements": "O O O O Si O Si O O O O O Si O O Si Si Si O Si Si O O O Si O Si O O Si O O O Si O O O O O Si Si O O Si O O O O O Si Si O O O O O O Si Si O Si O O O Si Si O O Si O O Si O O Hf Hf O O O O O O O O O Hf Hf O Hf O Hf Hf Hf Hf O O Hf O Hf O O O O O O O O Hf Hf O Hf Hf Hf O O O Hf O O O O O O Hf O Hf O O O O O O Hf Hf O O O Hf O O O O Hf Hf O Al Al Al Al O P O O O Al P O Al O O O O O O O O", "tags": "1011000011011110101110010000111011011111000100010111010000001110010100101121121211222112121112222122121112122222112222212112111112122121111222121111111111111111111111", "positions_angstrom": [[3.358, 7.172, 10.656], [8.443, 6.073, 7.846], [10.156, 1.192, 12.259], [8.999, 4.657, 17.095], [9.724, 2.888, 8.328], [2.887, 0.908, 8.032], [4.263, 3.494, 7.0], [10.034, 6.24, 5.836], [0.538, 8.829, 10.3], [5.014, 2.345, 14.082], [4.219, 4.968, 6.333], [9.621, 6.674, 10.315], [3.59, 1.794, 9.203], [4.981, 5.155, 10.285], [4.468, 7.926, 12.876], [7.697, 0.242, 5.857], [3.517, 2.264, 14.716], [8.454, 5.959, 6.213], [0.633, 3.435, 11.126], [4.574, 8.035, 11.284], [6.354, 5.816, 10.93], [3.634, 6.554, 8.195], [2.22, 6.694, 6.03], [8.73, 3.115, 12.229], [1.938, 1.7, 6.946], [7.77, 4.581, 5.623], [6.352, 8.117, 6.117], [4.83, 7.526, 5.973], [7.566, 5.182, 10.063], [5.631, 0.172, 10.548], [0.85, 5.803, 14.788], [3.028, 2.708, 6.244], [8.908, 8.779, 8.868], [8.962, 5.596, 9.324], [8.655, 2.882, 7.14], [9.384, 2.039, 9.691], [6.666, 5.649, 12.521], [5.998, 1.043, 11.787], [5.005, 1.135, 9.424], [9.797, 2.395, 11.262], [7.491, 9.409, 8.5], [9.236, 10.458, 5.414], [0.541, 7.594, 7.931], [5.293, 8.564, 14.125], [6.641, 9.567, 5.385], [3.904, 3.24, 8.592], [10.012, 4.357, 8.962], [6.878, 9.933, 9.863], [6.643, 8.289, 7.7], [3.612, 5.881, 9.725], [10.444, 6.858, 13.973], [8.886, 6.296, 13.915], [7.672, 0.173, 7.492], [9.125, 8.736, 12.23], [0.144, 10.117, 7.699], [0.609, 8.67, 5.53], [5.844, 3.1, 6.829], [0.024, 8.908, 8.779], [0.727, 7.261, 6.331], [7.322, 1.73, 5.305], [10.151, 7.858, 11.352], [2.641, 2.192, 10.464], [2.39, 4.794, 10.0], [1.306, 0.767, 5.774], [0.179, 10.134, 6.068], [7.28, 6.381, 13.854], [0.671, 2.4, 7.746], [0.523, 7.006, 12.441], [3.73, 6.478, 6.597], [7.495, 7.1, 5.571], [4.473, 9.562, 10.816], [7.357, 3.101, 6.212], [10.254, 5.174, 19.809], [2.22, 6.212, 17.587], [7.472, 7.063, 23.267], [1.208, 3.519, 19.658], [10.024, 0.641, 14.772], [8.62, 1.814, 23.694], [7.554, 1.95, 19.46], [8.946, 3.565, 21.882], [8.046, 10.155, 18.815], [2.326, 8.717, 19.347], [3.37, 5.31, 23.692], [0.972, 3.561, 21.689], [0.933, 8.813, 23.647], [1.282, 10.397, 19.447], [9.156, 8.798, 17.753], [8.622, 8.812, 23.695], [6.449, 3.541, 19.651], [6.221, 3.566, 21.682], [1.958, 4.699, 15.895], [0.923, 1.151, 16.083], [3.716, 5.245, 18.477], [7.473, 3.564, 23.268], [3.376, 8.817, 23.691], [6.18, 8.815, 23.636], [4.812, 8.816, 22.161], [2.535, 3.595, 18.127], [10.064, 8.814, 22.172], [3.375, 1.814, 23.691], [8.335, 9.087, 16.059], [3.692, 3.564, 21.874], [10.43, 8.312, 14.662], [7.932, 7.364, 18.552], [2.326, 5.331, 20.004], [3.696, 7.064, 21.882], [10.355, 0.039, 17.885], [4.812, 1.816, 22.161], [7.475, 0.062, 23.268], [0.931, 1.815, 23.649], [10.063, 1.815, 22.174], [2.225, 3.562, 23.272], [6.237, 0.147, 19.517], [7.575, 5.14, 19.443], [8.945, 7.067, 21.876], [6.175, 5.314, 23.639], [2.225, 7.064, 23.272], [6.222, 7.062, 21.68], [0.974, 7.066, 21.688], [10.263, 7.052, 17.955], [3.695, 0.066, 21.875], [8.957, 3.238, 14.94], [5.279, 10.131, 14.159], [2.23, 0.063, 23.273], [2.228, 0.58, 17.64], [6.29, 6.98, 19.54], [6.546, 5.796, 15.18], [10.245, 1.867, 19.898], [5.031, 1.849, 20.1], [0.928, 5.318, 23.64], [5.061, 5.328, 20.11], [8.618, 5.316, 23.691], [4.809, 5.313, 22.163], [3.728, 1.754, 18.313], [6.179, 1.816, 23.635], [4.207, 5.004, 16.246], [10.356, 8.822, 20.012], [1.22, 7.068, 19.375], [5.49, 8.786, 20.019], [8.948, 0.064, 21.882], [0.974, 0.063, 21.692], [6.223, 0.063, 21.682], [8.879, 9.521, 14.161], [10.059, 5.317, 22.167], [5.093, 0.352, 18.013], [5.237, 6.479, 16.124], [9.1, 1.947, 13.624], [9.025, 1.22, 18.701], [6.033, 1.025, 13.493], [2.815, 3.694, 14.418], [8.541, 3.363, 16.387], [6.006, 7.407, 10.759], [0.905, 3.078, 16.272], [2.402, 1.107, 14.734], [5.304, 3.552, 16.305], [2.18, 3.624, 11.133], [5.102, 3.58, 18.162], [9.028, 5.773, 18.524], [4.048, 2.309, 16.304], [6.892, 8.024, 13.863], [2.316, 1.739, 19.893], [7.73, 0.82, 13.864], [9.088, 2.157, 17.195], [7.0, 3.266, 16.477], [4.68, 7.913, 15.442], [5.224, 6.646, 17.899]]}, "structure_after_r2SCAN": {"cell_angstrom": [10.5, 10.5, 29.0], "elements": "O O O O Si O Si O O O O O Si O O Si Si Si O Si Si O O O Si O Si O O Si O O O Si O O O O O Si Si O O Si O O O O O Si Si O O O O O O Si Si O Si O O O Si Si O O Si O O Si O O Hf Hf O O O O O O O O O Hf Hf O Hf O Hf Hf Hf Hf O O Hf O Hf O O O O O O O O Hf Hf O Hf Hf Hf O O O Hf O O O O O O Hf O Hf O O O O O O Hf Hf O O O Hf O O O O Hf Hf O Al Al Al Al O P O O O Al P O Al O O O O O O O O", "tags": "1011000011011110101110010000111011011111000100010111010000001110010100101121121211222112121112222122121112122222112222212112111112122121111222121111111111111111111111", "positions_angstrom": [[3.429, 7.191, 10.686], [8.443, 6.073, 7.846], [10.446, 1.095, 12.115], [9.277, 4.123, 16.959], [9.724, 2.888, 8.328], [2.887, 0.908, 8.032], [4.263, 3.494, 7.0], [10.034, 6.24, 5.836], [0.621, 8.768, 10.262], [5.386, 2.021, 14.264], [4.219, 4.968, 6.333], [9.667, 6.634, 10.253], [3.599, 1.787, 9.184], [5.0, 5.106, 10.241], [4.639, 7.656, 12.946], [7.697, 0.242, 5.857], [3.728, 1.798, 14.548], [8.454, 5.959, 6.213], [0.495, 3.596, 11.307], [4.688, 7.958, 11.398], [6.414, 5.722, 10.918], [3.634, 6.554, 8.195], [2.22, 6.694, 6.03], [8.547, 2.688, 12.259], [1.938, 1.7, 6.946], [7.77, 4.581, 5.623], [6.352, 8.117, 6.117], [4.83, 7.526, 5.973], [7.582, 5.095, 9.997], [5.669, 0.119, 10.697], [1.142, 5.314, 14.468], [3.028, 2.708, 6.244], [8.909, 8.799, 8.894], [8.958, 5.591, 9.301], [8.655, 2.882, 7.14], [9.419, 1.988, 9.654], [6.769, 5.437, 12.45], [6.16, 0.939, 11.915], [4.899, 1.146, 9.697], [9.614, 2.136, 11.274], [7.491, 9.409, 8.5], [9.236, 10.458, 5.414], [0.541, 7.594, 7.931], [5.562, 8.215, 14.192], [6.641, 9.567, 5.385], [3.904, 3.24, 8.592], [10.012, 4.357, 8.962], [6.827, 9.949, 9.828], [6.643, 8.289, 7.7], [3.742, 5.98, 9.72], [10.726, 6.455, 13.806], [9.142, 5.946, 13.662], [7.672, 0.173, 7.492], [9.298, 8.529, 12.225], [0.144, 10.117, 7.699], [0.609, 8.67, 5.53], [5.844, 3.1, 6.829], [0.024, 8.908, 8.779], [0.727, 7.261, 6.331], [7.322, 1.73, 5.305], [10.319, 7.723, 11.322], [2.513, 2.304, 10.426], [2.4, 4.883, 10.112], [1.306, 0.767, 5.774], [0.179, 10.134, 6.068], [7.54, 6.058, 13.779], [0.671, 2.4, 7.746], [0.752, 6.759, 12.252], [3.73, 6.478, 6.597], [7.495, 7.1, 5.571], [4.552, 9.496, 11.002], [7.357, 3.101, 6.212], [10.511, 4.544, 19.671], [2.478, 5.516, 17.287], [7.75, 6.424, 23.094], [1.45, 2.886, 19.514], [10.341, 0.155, 14.631], [8.898, 1.175, 23.522], [7.806, 1.364, 19.234], [9.224, 2.926, 21.709], [8.338, 9.562, 18.728], [2.585, 8.094, 19.17], [3.647, 4.671, 23.519], [1.25, 2.922, 21.516], [1.211, 8.174, 23.474], [1.553, 9.786, 19.284], [9.468, 8.189, 17.743], [8.899, 8.173, 23.522], [6.678, 2.924, 19.476], [6.498, 2.927, 21.509], [2.252, 4.204, 15.63], [1.324, 0.581, 15.911], [3.965, 4.59, 18.29], [7.75, 2.924, 23.095], [3.653, 8.178, 23.518], [6.457, 8.176, 23.463], [5.089, 8.177, 21.989], [2.782, 2.946, 18.028], [10.341, 8.175, 22.0], [3.652, 1.175, 23.518], [8.565, 8.527, 16.055], [3.969, 2.924, 21.701], [10.718, 7.856, 14.578], [8.209, 6.762, 18.475], [2.593, 4.752, 19.793], [3.974, 6.425, 21.709], [10.625, -0.526, 17.71], [5.089, 1.176, 21.988], [7.753, -0.577, 23.095], [1.208, 1.176, 23.477], [10.341, 1.176, 22.001], [2.503, 2.923, 23.099], [6.492, -0.468, 19.332], [7.822, 4.508, 19.27], [9.222, 6.428, 21.704], [6.452, 4.675, 23.466], [2.503, 6.424, 23.099], [6.5, 6.423, 21.507], [1.252, 6.427, 21.515], [10.541, 6.423, 17.834], [3.972, -0.573, 21.702], [9.325, 2.79, 14.826], [5.56, 9.787, 14.187], [2.507, -0.576, 23.1], [2.52, -0.057, 17.448], [6.53, 6.348, 19.392], [6.907, 5.412, 15.092], [10.507, 1.261, 19.716], [5.286, 1.227, 19.912], [1.205, 4.679, 23.467], [5.306, 4.673, 19.923], [8.895, 4.677, 23.518], [5.086, 4.674, 21.991], [3.99, 1.145, 18.158], [6.457, 1.177, 23.462], [4.507, 4.419, 15.95], [10.611, 8.204, 19.803], [1.489, 6.454, 19.251], [5.747, 8.168, 19.82], [9.225, -0.576, 21.709], [1.251, -0.576, 21.519], [6.5, -0.576, 21.509], [9.112, 9.052, 14.249], [10.337, 4.678, 21.994], [5.428, -0.172, 17.764], [5.503, 5.921, 16.002], [9.403, 1.472, 13.64], [9.285, 0.633, 18.522], [6.358, 0.691, 13.603], [3.056, 3.175, 14.017], [8.818, 2.842, 16.261], [6.063, 7.315, 10.739], [1.284, 2.515, 16.003], [2.72, 0.555, 14.424], [5.546, 2.89, 16.058], [1.821, 3.634, 10.685], [5.366, 2.955, 17.922], [9.283, 5.177, 18.425], [4.061, 1.84, 16.16], [7.136, 7.692, 13.806], [2.579, 1.079, 19.727], [8.031, 0.366, 13.851], [9.367, 1.623, 17.032], [7.282, 2.741, 16.24], [5.005, 7.454, 15.457], [5.46, 5.999, 17.749]]}, "run_times": ["melt and quench of 2 cells with the learned potential PET-MAD, 64 runs (166 atoms): 2,057 to 5,194 s each on 4 vCPUs (AMD EPYC, Intel Xeon).", "r²SCAN relaxation, 127 runs (166 atoms): 99 to 726 s each on 16 vCPUs (AMD EPYC, Intel Xeon).", "HSE06 single point, 4 runs (166 atoms): 439 to 823 s each on 16 vCPUs (AMD EPYC, Intel Xeon)."]}